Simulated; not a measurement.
{"formula": "Cu2(PO4)F", "space_group": "C2/c", "property": "barrier to an ion's migration", "of": {"ion": "F", "charge": -1, "mechanism": "interstitial", "path": "the easiest"}, "method": {"name": "r²SCAN in a supercell, on paths from nudged elastic bands in the learned potential PET-OMat", "program": "The DFT code, with UPET 0.3.1 and ASE 3.30 for the paths", "known_error": "For insulators' own interstitials we have compared only four barriers with measurements, and plain r²SCAN was 0.2 to 0.4 eV too low for F in three fluorites, and 0.06 for Ag in AgBr; none of those tests was on a magnet."}, "notes": ["The barrier is the least energy, above the lowest form of one isolated interstitial, at which the hops that were found join into an endless path. The energy to make the interstitial, its binding to other defects, and zero-point motion are left out.", "The supercell has 128 atoms and repeats every 11.7 Å, with the crystal's lattice held. The interstitial is made by adding F⁻, against a uniform background charge, so no polaron goes with it.", "The potential's own figures, the hops' lengths and the size corrections come from structures that the learned potential PET-OMat relaxed and DFT didn't. The potential was trained on PBE, and has no notion of charge.", "Each energy has its own size correction, for the strain between the defect and its periodic copies, which the potential finds in a cell of 256 atoms. The nearest copies lie hardly farther off in the larger cell, so it shows only part of the strain.", "The search follows a limited number of forms and hops, and can miss a lower path.", "Fixed settings of the search for hops, unless a run says otherwise: BFGS relaxes the defect's forms to 0.015 eV/Å or for 150 steps, whichever comes first. Each hop is first relaxed halfway along, in up to 5 of the roomiest ways past the atoms in between. Only hops that may bear on a barrier, and a few more, get a band, by one of those ways. Another way gets one only if its middle lies below that band's top, so a lower way can be missed. A band starts with 5 to 9 images between its ends, and has springs of 1 eV/Å² and the improved tangent. FIRE moves it to 0.3 eV/Å or for 25 steps, and then, with its top image climbing and looser limits for the others, to 0.04 eV/Å or for 80 steps. A band that passes a resting place is split there. A top image that hasn't settled is then moved on its own, by BFGS. A hop is given up if its ends relax to other places, if over 0.12 eV/Å is left on its top image, or if an atom jumps over 2.2 Å between images. In a larger cell BFGS relaxes each form and saddle to 0.01 eV/Å or for 110 steps, with a saddle kept from moving along its unstable mode, or along its band if none is found. It counts as lost there if its fastest atom's distance to one of its 4 nearest neighbours changes by over 0.3 Å. Any band still running 120 minutes into the search is stopped, and so is any relaxation at 180 minutes.", "Fixed settings of the denser bands in PET-OMat: up to 12 hops that still have no saddle, and may decide the easiest path or the barrier that was asked for, get such bands from two starts, and keep the lower. Those have 7 to 35 images between their ends, whatever number the run has set, and springs of 5 eV/Å². FIRE moves them whole for up to 250 steps, and only then do their top images climb, by BFGS. They are given up 220 minutes into the search, and in this potential the search's other two limits on time are 180 minutes longer than usual.", "Fixed settings of DFT's correction of a hop: it takes up to 10 quasi-Newton steps, which start from the potential's force constants and move no atom over 0.2 Å. They end once the next is predicted to change the energy by under 0.02 eV, or 0.06 after the last that is allowed, and that change is added. A saddle whose first forces reach 0.15 eV/Å (rms) is also tested by a step off it, if any step is left.", "The remaining notes are on the crystal's structure and ground state.", "r²SCAN can choose the wrong magnetic order, or give one to a crystal that really has none."], "caution": "Some of these results are doubtful; see the notes after them.", "structure": {"cell": {"a": 12.71, "b": 6.179, "c": 10.051, "beta": 119.2}, "sites": [["Cu", "8f", 0.0618, 0.2422, 0.0026], ["Cu", "8f", 0.1524, 0.3832, 0.3489], ["P", "8f", 0.1717, 0.1082, 0.8013], ["O", "8f", 0.0769, 0.0738, 0.6349], ["O", "8f", 0.137, 0.3046, 0.8679], ["O", "8f", 0.1824, 0.0853, 0.402], ["O", "8f", 0.2041, 0.3466, 0.1889], ["F", "8f", 0.0256, 0.3794, 0.4042]], "relaxed_in": "r²SCAN", "starting_structure": "a measured one from the Crystallography Open Database"}, "values": {"barrier_eV": 0.1, "path_crosses_the_crystal": "along c", "hops_calculated_in_DFT": [{"between": "form A and form A", "atoms_move_by_Å": [1.04, 1.04], "saddle_above_the_lowest_form_eV": 0.09}, {"between": "form A and form A", "atoms_move_by_Å": [0.85, 0.85], "saddle_above_the_lowest_form_eV": 0.1}], "neighbours_of_the_ion_that_moves_farthest": {"at_the_limiting_saddle": "3 Cu at 1.91 to 2.16 Å and 6 O at 2.64 to 2.95 Å", "nearest_other_atom_there": "F at 2.53 Å", "nearest_Cu_there_had_they_not_moved": "1.80 to 2.27 Å", "nearest_Cu_when_it_is_on_its_lattice_site": "2 at 1.95 Å"}, "size_correction_in_the_barrier_eV": 0.0, "by_the_learned_potential_alone": {"barrier_eV": 0.01, "energies_along_the_limiting_hop_without_size_correction_eV": [0.0, 0.0, 0.01, 0.01, 0.01, 0.01, 0.0], "limiting_hop_bows_by_Å": 0.0}}, "ground_state": {"method": "r²SCAN", "program": "dft", "energy_above_hull_meV_per_atom": 0, "magnetic_order": "antiferromagnetic"}, "notes_on_the_results": {"notes": ["As the potential relaxes it, without DFT, the interstitial can rest in several forms. Form A is spread out, with 4 F atoms off their sites in place of 3, whose sites span 5.24 Å. Form B, which is 0.21 eV higher, is a pair of F atoms 6.64 Å apart, in place of one on a site of F (2 atoms of O have moved up to 1.6 Å). Form C, which is 0.36 eV higher, is spread out, with 4 F atoms off their sites in place of 3, whose sites span 9.12 Å. Form D, which is 0.32 eV higher, is a pair of F atoms 2.41 Å apart, in place of one on a site of F. Form E, which is 0.60 eV higher, is at (0.14, 0.69, 0.15), with 1 P at 1.72 Å, 4 O at 2.24 to 2.50 Å and 2 Cu at 2.42 to 2.72 Å. Form F, which is 0.58 eV higher, is at (0.67, 0.47, 0.05), with 2 Cu at 1.90 Å and 6 O at 2.33 to 2.65 Å.", "The supercell's net moment is 0.0 μB with the interstitial at rest, and 0.0 at the saddle. Each was started from one pattern of spins, and other states of the spins or orbitals, which weren't searched, could shift the barrier.", "On the potential's interstitial and saddle, r²SCAN found forces of 0.20 eV/Å (rms). Relaxing them in r²SCAN moved atoms by up to 0.20 Å. That took 3 steps for the interstitial and 2 steps for the saddle.", "Of 80 candidate hops, the potential has a finished band for 32. The search dropped 13 of the 80 beforehand, for lying over about 5 eV halfway or for sliding to another resting place. With no correction for the cell's size, it has the limiting hop's top at 0.01 eV. The lowest hops that this calculation left to the potential are one from form A to form C, in which 3 atoms move together, by 1.22, 1.04 and 0.86 Å, with its top at 0.02 eV; one from form A to form C, in which 7 atoms move together, by 1.68, 1.67, 1.44, 1.34, 1.16, 1.04 and 0.86 Å, at 0.03 eV; one from form C to form E, in which 4 atoms move together, by 1.23, 0.95, 0.88 and 0.86 Å, at 0.72 eV. Those with no finished band include one from form A to form C, in which 3 atoms move, by 1.04, 0.86 and 0.76 Å, whose roughly relaxed middle lies at 0.09 eV (though its saddle is probably over 0.37).", "No barrier is given for all three directions, since the search in the learned potential failed to reach the saddle of a hop that may decide the barrier.", "To the potential this lattice is squeezed, with a mean pressure of 4.7 GPa, which can shift its own values. PET-OMat takes no spins as input, and learned mostly from parallel ones.", "In the supercell the potential has 0.01 eV for the saddle that limits its own easiest path, and on the same structures, with no atom moved, a second potential, MACE-MPA-0, has 0.02 eV.", "The remaining notes are on the crystal's structure and ground state.", "Without a U, the gap in r²SCAN of a compound with moments on an open d shell can be several times too narrow."]}, "run_times": {"this_property": ["The learned potential PET-OMat, relaxations and nudged elastic bands for an interstitial's hops, then single points of the smaller cell in MACE-MPA-0 (129 atoms, at least 32 paths, minima and saddles relaxed again with 257 atoms): 3.2 h on 16 vCPUs (AMD EPYC).", "The learned potential PET-OMat, finite-difference Hessian to precondition DFT's steps, 3 runs (129 atoms): 2.4 to 2.5 min each on 4 vCPUs (AMD EPYC), summing to 7.4 min.", "r²SCAN single point, 12 runs (129 atoms, 1 k-point, spin-polarised, charged cell): 29 to 38 s each on 16 vCPUs (AMD EPYC), summing to 6.6 min.", "Together these used 53 vCPU-hours."]}}